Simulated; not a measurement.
{"formula": "GeO2", "space_group": "P4_2/mnm", "property": "a dopant's or impurity's charge states, levels and formation energy", "of": {"defect": "Co on Ge's site"}, "series": ["Guests on Ge's site in GeO2 (P4_2/mnm)", "Co on Ge's site in different crystals"], "results": {"r²SCAN": {"method": {"name": "r²SCAN supercell at one k-point, searched from several starting structures in PBEsol, corrected for its size, and set against HSE06's band edges", "program": "VASP 6.6.1 for the supercells and the alignment of the band edges, and our DFT code for the host's permittivities, gap in HSE06 and competing phases, with our own scripts for the search, the relaxations and the size correction", "known_error": "As it's run here, against 45 measured levels of 3d metals on a site (19 in Si or Ge), this method was 0.21 eV off on average, or 17% of the gap (101% at worst), and mostly too high, where guessing mid-gap is 24% off. Any that it didn't find in the gap (8) count as at its edge. That missed our pass mark, since it often mistook the change from one guest to another. As it's run here, 30 levels of 3d metals were 0.19 eV from measured ones on average, or 22% of their mean depth, and mostly too high. Any that it didn't find in the gap (1) count as at its edge. The tests of the method as it's run here weren't blind: the calculation, and our rules for which values count, were refined after results on those cases had been seen, though nothing was fitted to them. With earlier builds and no larger supercell, a blind test passed our mark on 28 levels of Ti to Cu, nearly all in tetrahedral semiconductors, whose depths were 0.18 eV from measured ones on average (21% of the mean depth), though both in gaps of over 3.5 eV were 0.8 eV too high. Formation energies were checked only for 8 interstitial 3d metals in Si, and were 0.43 eV (16%) from measured ones on average, and mostly too low.", "formation_energies": "They are VASP's, and aren't shifted to our DFT code's, since no repeat in that code gave one. Only one of the host's elements is set by our DFT code's formation energy of the host. VASP's PAW files here are lighter, and on 247 binary compounds such files' formation energies differed from our DFT code's by 2% on average, but by up to 0.6 eV an ion in oxides."}, "values": {"stable_charges": null, "transition_levels": null, "formation_energy_with_fermi_level_at_valence_band_top_eV": null, "formation_energy_with_fermi_level_in_mid_gap_eV": null}}, "HSE06": {"method": {"name": "HSE06 supercell at one k-point, with the atoms relaxed from where r²SCAN left them after a search in PBEsol, and also from where the other hybrid did, and corrected for its size", "program": "Our DFT code, after the semilocal runs in VASP 6.6.1, with our own scripts for the search, the relaxations and the size correction", "known_error": "As it's run here, against 45 measured levels of 3d metals on a site (19 in Si or Ge), this method was 0.18 eV off on average, or 16% of the gap (101% at worst), where guessing mid-gap is 24% off. Any that it didn't find in the gap (7) count as at its edge. That missed our pass mark, since it often mistook the change from one guest to another. As it's run here, 30 levels of 3d metals were 0.18 eV from measured ones on average, or 21% of their mean depth. Any that it didn't find in the gap (5) count as at its edge. The tests of the method as it's run here weren't blind: the calculation, and our rules for which values count, were refined after results on those cases had been seen, though nothing was fitted to them."}, "values": {"stable_charges": null, "transition_levels": null}}, "DD-RSH-CAM": {"method": {"name": "DD-RSH-CAM supercell at one k-point, with the atoms relaxed from where r²SCAN left them after a search in PBEsol, and also from where the other hybrid did, and corrected for its size", "program": "Our DFT code, after the semilocal runs in VASP 6.6.1, with our own scripts for the search, the relaxations and the size correction", "known_error": "As it's run here, against 42 measured levels of 3d metals on a site (19 in Si or Ge), this method was 0.23 eV off on average, or 19% of the gap (89% at worst), where guessing mid-gap is 24% off. Any that it didn't find in the gap (7) count as at its edge. That missed our pass mark, since it often mistook the change from one guest to another. It gave no value for 3 more. As it's run here, 27 levels of 3d metals were 0.44 eV from measured ones on average, or 51% of their mean depth. We count that as a miss. Any that it didn't find in the gap (7) count as at its edge. It gave no value for 3 more, which may be the harder ones. The tests of the method as it's run here weren't blind: the calculation, and our rules for which values count, were refined after results on those cases had been seen, though nothing was fitted to them."}, "values": {"stable_charges": null, "transition_levels": null}}}, "agreement": "No functional gave this defect settled charges or levels, so there are none to compare. At a charge of +1 their spins differ, with a net moment of 0 μB in r²SCAN, 2 μB in HSE06 and 6 μB in DD-RSH-CAM. At a charge of −1 their spins differ, with a net moment of 0 μB in r²SCAN, 0 μB in HSE06 and 4 μB in DD-RSH-CAM.", "explaining_quantities": {"about": "These are for the first supercell, and the charges that came out stable, except those whose energy is only an estimate. Each functional relaxes from the last one's structure, and stops once it's predicted to gain under 8 meV more (16 in r²SCAN, after its first step), so distances may be a few hundredths of an Å off its own minimum, or still the last one's. One k-point can split bonds that should be equal, by as much as 6% for a soft centre in a narrow gap, and so a splitting of that size doesn't show a real distortion. A guest's move off its site may be false too. Orbitals are Kohn–Sham ones at the supercell's one k-point, which misses the band edges, and count from that functional's own valence-band top with no correction for the cell's charge, so they aren't transition levels. The nearest atoms needn't all be bonded.", "host_band_edges_on_r²SCAN's_structure_with_the_mean_potentials_aligned": {"r²SCAN": {"valence_band_top_eV": 0.0, "conduction_band_bottom_eV": 2.48}, "HSE06": {"valence_band_top_eV": -0.94, "conduction_band_bottom_eV": 2.82}}, "r²SCAN": {"moments_and_shares": "within VASP's atomic spheres", "nearest_atoms_of_the_replaced_atom_Å": {"O": [1.88, 1.88, 1.88, 1.88, 1.9, 1.9]}, "by_charge": {"+1": {"is_settled": false, "nearest_atoms_Å": {"O": [1.86, 1.86, 1.86, 1.86, 1.88, 1.88]}, "guest_off_its_site_Å": 0.0, "largest_move_of_a_host_atom_Å": 0.03, "the_cell's_moment_μB": 0, "highest_filled_orbital": {"eV": -0.19, "percent_on_the_guest": 18}, "lowest_empty_orbital": {"eV": -0.16, "percent_on_the_guest": 35}}, "0": {"is_settled": false, "nearest_atoms_Å": {"O": [1.87, 1.87, 1.87, 1.87, 1.87, 1.87]}, "guest_off_its_site_Å": 0.0, "largest_move_of_a_host_atom_Å": 0.04, "the_cell's_moment_μB": 1, "moment_on_the_guest_μB": 0.79, "highest_filled_orbital": {"eV": -0.15, "percent_on_the_guest": 0}, "lowest_empty_orbital": {"eV": 0.65, "percent_on_the_guest": 73}}, "-1": {"is_settled": false, "nearest_atoms_Å": {"O": [1.89, 1.89, 1.89, 1.89, 1.91, 1.91]}, "guest_off_its_site_Å": 0.0, "largest_move_of_a_host_atom_Å": 0.03, "the_cell's_moment_μB": 0, "highest_filled_orbital": {"eV": 0.8, "percent_on_the_guest": 73}, "lowest_empty_orbital": {"eV": 3.15, "percent_on_the_guest": 64}}}}, "HSE06": {"moments_and_shares": "Hirshfeld's and Voronoi's, in our DFT code", "nearest_atoms_of_the_replaced_atom_Å": {"O": [1.88, 1.88, 1.88, 1.88, 1.91, 1.91]}, "by_charge": {"0": {"is_settled": false, "nearest_atoms_Å": {"O": [1.86, 1.86, 1.86, 1.86, 1.87, 1.87]}, "guest_off_its_site_Å": 0.0, "largest_move_of_a_host_atom_Å": 0.04, "the_cell's_moment_μB": 1, "moment_on_the_guest_μB": 0.98, "highest_filled_orbital": {"eV": -0.16, "percent_on_the_guest": 0}, "lowest_empty_orbital": {"eV": 2.49, "percent_on_the_guest": 76}}, "-1": {"is_settled": false, "nearest_atoms_Å": {"O": [1.89, 1.89, 1.89, 1.89, 1.91, 1.91]}, "guest_off_its_site_Å": 0.0, "largest_move_of_a_host_atom_Å": 0.04, "the_cell's_moment_μB": 0, "highest_filled_orbital": {"eV": 0.01, "percent_on_the_guest": 37}, "lowest_empty_orbital": {"eV": 4.73, "percent_on_the_guest": 47}}, "-2": {"is_settled": false, "nearest_atoms_Å": {"O": [2.01, 2.01, 2.01, 2.01, 2.01, 2.01]}, "guest_off_its_site_Å": 0.0, "largest_move_of_a_host_atom_Å": 0.14, "the_cell's_moment_μB": 3, "moment_on_the_guest_μB": 2.67, "highest_filled_orbital": {"eV": 1.9, "percent_on_the_guest": 80}, "lowest_empty_orbital": {"eV": 5.0, "percent_on_the_guest": 0}}}}, "DD-RSH-CAM": {"moments_and_shares": "Hirshfeld's and Voronoi's, in our DFT code", "nearest_atoms_of_the_replaced_atom_Å": {"O": [1.87, 1.87, 1.87, 1.87, 1.92, 1.92]}, "by_charge": {"+1": {"is_settled": false, "nearest_atoms_Å": {"O": [1.89, 1.89, 1.93, 1.93, 2.07, 2.07]}, "guest_off_its_site_Å": 0.18, "largest_move_of_a_host_atom_Å": 0.16, "the_cell's_moment_μB": 6, "moment_on_the_guest_μB": 3.41, "highest_filled_orbital": {"eV": -0.21, "percent_on_the_guest": 0}, "lowest_empty_orbital": {"eV": 3.54, "percent_on_the_guest": 7}}, "-1": {"is_settled": false, "nearest_atoms_Å": {"O": [1.95, 1.95, 1.95, 1.95, 1.96, 1.96]}, "guest_off_its_site_Å": 0.0, "largest_move_of_a_host_atom_Å": 0.08, "the_cell's_moment_μB": 4, "moment_on_the_guest_μB": 3.42, "highest_filled_orbital": {"eV": -0.08, "percent_on_the_guest": 0}, "lowest_empty_orbital": {"eV": 6.14, "percent_on_the_guest": 82}}, "-2": {"is_settled": false, "nearest_atoms_Å": {"O": [2.02, 2.02, 2.02, 2.02, 2.03, 2.03]}, "guest_off_its_site_Å": 0.0, "largest_move_of_a_host_atom_Å": 0.16, "the_cell's_moment_μB": 3, "moment_on_the_guest_μB": 2.76, "highest_filled_orbital": {"eV": 1.1, "percent_on_the_guest": 72}, "lowest_empty_orbital": {"eV": 6.53, "percent_on_the_guest": 0}}}}}, "structure": {"host": {"relaxed_in": "r²SCAN", "relaxed_by": "our DFT code", "cell": {"a": 4.412, "c": 2.87}, "sites": [["Ge", "2a", 0, 0, 0], ["O", "4f", 0.3061, 0.3061, 0]], "starting_structure": "a measured one from the Crystallography Open Database"}, "defect_in_r²SCAN": {"supercell_vectors_Å": [[0.0, 8.823, -5.74], [8.823, 0.0, -5.74], [-8.823, 0.0, -5.74]], "the_16_nearest_atoms_from_the_guest_by_charge_Å": {"+1, not settled": [["O", -0.85, 0.85, -1.42], ["O", 0.85, -0.85, -1.42], ["O", 0.85, -0.85, 1.42], ["O", -0.85, 0.85, 1.42], ["O", -1.33, -1.33, 0.0], ["O", 1.33, 1.33, 0.0], ["Ge", 0.0, 0.0, -2.86], ["Ge", 0.0, 0.0, 2.86], ["O", 1.34, -3.06, 0.0], ["O", -3.06, 1.34, 0.0], ["O", 3.06, -1.35, 0.0], ["O", -1.35, 3.06, 0.0], ["Ge", 2.2, 2.2, 1.43], ["Ge", 2.2, 2.2, -1.43], ["Ge", -2.2, -2.2, -1.43], ["Ge", -2.2, -2.2, 1.43]], "0, not settled": [["O", 0.85, -0.85, -1.43], ["O", -0.85, 0.85, 1.43], ["O", 1.32, 1.32, 0.0], ["O", -1.32, -1.32, 0.0], ["O", 0.85, -0.85, 1.43], ["O", -0.85, 0.85, -1.43], ["Ge", 0.0, 0.0, 2.86], ["Ge", 0.0, 0.0, -2.86], ["O", 1.35, -3.07, 0.0], ["O", -3.07, 1.35, 0.0], ["O", 3.07, -1.35, 0.0], ["O", -1.35, 3.07, 0.0], ["Ge", 2.2, 2.19, 1.44], ["Ge", -2.19, -2.2, 1.44], ["Ge", -2.2, -2.19, -1.44], ["Ge", 2.19, 2.2, -1.44]], "-1, not settled": [["O", 0.86, -0.86, 1.45], ["O", 0.86, -0.86, -1.45], ["O", -0.86, 0.86, -1.45], ["O", -0.86, 0.86, 1.45], ["O", 1.35, 1.35, 0.0], ["O", -1.35, -1.35, 0.0], ["Ge", 0.0, 0.0, -2.84], ["Ge", 0.0, 0.0, 2.84], ["O", 3.07, -1.35, 0.0], ["O", -3.07, 1.35, 0.0], ["O", -1.36, 3.08, 0.0], ["O", 1.36, -3.08, 0.0], ["Ge", -2.18, 2.18, -1.43], ["Ge", 2.18, -2.18, 1.43], ["Ge", -2.18, 2.18, 1.43], ["Ge", 2.18, -2.18, -1.43]]}}}, "notes": {"on all the methods": ["Charges from +1 to −3 were calculated, in a supercell of 96 atoms whose images lie 10.5 Å apart. There, at one mean-value k-point, away from Γ, VASP relaxed 28 defect structures with PBEsol, and then, with r²SCAN, the best at each charge that the defect held. A relaxation stops, often at its first step in the second functional, once it is predicted to gain under 4 meV more in the first or 8 meV in the second (16 after its first step), and that gain is counted. One that runs out of steps may have up to 50 meV left. The size correction (after Kumagai and Oba) uses a static permittivity of 10.5 to 14.3 by axis.", "Only the nearest neighbours are listed, so longer bonds may be left out.", "Every value leaves out spin–orbit coupling, which in r²SCAN hardly changes the host's gap.", "The host was relaxed with its symmetry kept. On a coarser k-mesh that both codes took, VASP's gap with the supercell's PAW files differs from our DFT code's in HSE06 by −0.042 eV (−1.1%), and in DD-RSH-CAM by −0.134 eV (−2.6%). The conduction-band bottom is set by our DFT code's gap, so depths below it from VASP's cells would change by as much against VASP's own.", "DD-RSH-CAM's share of exact exchange comes from the electronic permittivity in r²SCAN, and wasn't made self-consistent. Fitted to the screening in the random-phase approximation on r²SCAN's bands, its inverse range is 1.53 Å⁻¹.", "The search can miss a lower structure. In the quickest 59 settled defects of a random sample, twelve further random starting structures at each charge that they held lowered the least energy at some Fermi level by over 0.1 eV in 8, in r²SCAN's first supercell, and by up to 1.3 eV (26% of that gap). This record's search had no such random structures.", "To scale any error here, 0.1 eV is 2.7% of this crystal's gap in HSE06. The tests and other runs of ours that the methods' notes cite mostly used earlier builds of the programs."], "on r²SCAN": ["At a charge of +1, HSE06's search found another spin lower, by up to 0.91 eV. That may not have been run or counted in r²SCAN, so its energy there may be too high, and a level wrong or missing.", "The band edges are HSE06's, by our DFT code, 3.8 eV apart, with the top placed by VASP. Aligned by the mean electrostatic potential, HSE06's valence-band top lies 0.94 eV below r²SCAN's, and its conduction-band bottom 0.34 eV above r²SCAN's, whose gap is 2.48 eV with the supercell's settings. Unless it is said below, a deep level stays put while those edges move, so its depth changes by that edge's shift.", "The defect's levels aren't settled, since at a charge of +1 a run didn't finish or didn't settle.", "The study goes on without counting those runs of the defect, so none of the numbers below is settled. As the Fermi level rises through the gap, the defect's charge goes from +1 to 0, then −1. (+1/0) lies 0.31 eV above the valence-band top and 3.45 eV below the conduction-band bottom. (0/−1) lies 1.75 eV above the valence-band top and 2.01 eV below the conduction-band bottom.", "At a charge of −1, it has 6 O at 1.90 Å, where Ge had 6 O at 1.88 to 1.91 Å. At a charge of 0, with one unpaired electron and 79% of the atoms' spin on one Co, it has 6 O at 1.87 Å, where Ge had 6 O at 1.88 to 1.91 Å. At a charge of +1, it has 6 O at 1.87 Å, where Ge had 6 O at 1.88 to 1.91 Å.", "Formation energy, not settled: 0.95 eV with the Fermi level in mid-gap (0.78 eV at the valence-band top and −0.92 eV at the conduction-band bottom), under the conditions of growth that favour the defect most, with chemical potentials, counted from the elements at 0 K, of −1.77 eV for Co and −3.25 eV for Ge, in equilibrium with O₂ gas at 1000 K and 1 bar and solid Co₃O₄ from the Materials Project. Where the energy is below zero, the defect would form until it had moved the Fermi level.", "At a charge of 0 the defect can capture an electron from the conduction-band bottom, which frees 2.01 eV. Its luminescence isn't settled, since its levels aren't, so these numbers are only for information. The atoms then move, by 0.7 amu^½ Å in mass-weighted distance, and give 0.62 eV to phonons, so the emission peaks at 1.39 eV. Of that relaxation, 0.34 eV is the correction for the cell's size, mostly for the ions' polarisation beyond it. The motion and its forces are only those within the cell. By the forces that set off that motion, the phonons' mean energy is 87 meV, and so the Huang–Rhys factor is 7.2. That makes the band 0.55 eV wide at half its height in the cold, and 0.57 eV at 300 K. The two states' parabolas cross 0.77 eV up, which is the classical barrier to capture without light. Any error in HSE06's gap passes into these energies.", "At a charge of +1 at least one starting structure didn't settle, or moved atoms too far out for this cell, and is left out. Where Co has a partly filled d or f shell, its levels are less sure, since r²SCAN misplaces such a shell. (+1/0) lies inside r²SCAN's own valence band, and is in the gap only if it really stays put while that edge moves to HSE06's.", "The chemical potentials rest on energies at 0 K in r²SCAN, by our DFT code, of the elements, the host and any competing phases, each relaxed within its symmetry and searched for lower magnetic states in small cells. Those phases were picked from lists of known and predicted crystals by earlier calculations and learned potentials' estimates, so one may have been missed. Unmeasured cells that seem to be only the host with a little of the guest weren't counted."], "on HSE06": ["The defect's levels aren't settled, since at a charge of +1 a run didn't finish or didn't settle. The study goes on without counting those runs of the defect, so none of the numbers below is settled.", "Our DFT code then relaxed the perfect cell and six of the defect's structures in HSE06, on the same lattice. The perfect cell's atoms moved by up to 0.01 Å, which gained 0.04 eV, and the defect's structures were given the same moves beforehand. The valence-band top and the gap of 3.78 eV are HSE06's by our DFT code for the crystal's own cell, whose atoms were relaxed likewise, but on a k-mesh and with its symmetry kept. That widened the gap by 0.02 eV.", "At each structure's end our DFT code searched for a lower electronic state, with the net spin free. The atoms were held in that search, so it can miss a state that is lower only once they have moved. At a charge of +1 the state that counts is that search's, with two unpaired electrons, and lies 0.91 eV below the state with six unpaired electrons from which the search began, which is part of its gain on relaxing.", "At a charge of +1 the defect was also relaxed from the structure and spin that it has in DD-RSH-CAM, which gave the state that counts, whose gain on relaxing is from there. At a charge of −1 the defect was also relaxed from the structure and spin that it has in DD-RSH-CAM, which gave no clearly lower state that it holds tightly.", "As the Fermi level rises through the gap, the defect's charge goes from 0 to −1, then −2. (0/−1) lies 1.16 eV above the valence-band top and 2.61 eV below the conduction-band bottom. (−1/−2) lies 3.07 eV above the valence-band top and 0.70 eV below the conduction-band bottom.", "Counting from the valence-band top, the study from r²SCAN's energies, in HSE06's gap of 3.76 eV on r²SCAN's structure, has (+1/0) at 0.31 eV; (0/−1) at 1.75 eV.", "At a charge of −1, it has 6 O at 1.90 Å, where Ge had 6 O at 1.87 to 1.92 Å. At a charge of 0, with one unpaired electron and 90% of the atoms' spin on one Co, it has 6 O at 1.87 Å, where Ge had 6 O at 1.87 to 1.92 Å. At a charge of −2, with three unpaired electrons and 89% of the atoms' spin on one Co, it has 6 O at 2.01 Å, where Ge had 6 O at 1.87 to 1.92 Å.", "The defect's own relaxation in HSE06 gained 0.95 eV at +1, 0.00 eV at 0, 0.01 eV at −1 and 0.05 eV at −2.", "At a charge of 0 the defect can capture an electron from the conduction-band bottom, which frees 2.61 eV. Its luminescence isn't settled, since its levels aren't, so these numbers are only for information. The atoms then move, by 0.8 amu^½ Å in mass-weighted distance, and give 0.70 eV to phonons, so the emission peaks at 1.91 eV. Of that relaxation, 0.36 eV is the correction for the cell's size, mostly for the ions' polarisation beyond it. The motion and its forces are only those within the cell. By the forces that set off that motion, the phonons' mean energy is 88 meV, and so the Huang–Rhys factor is 8.0. That makes the band 0.59 eV wide at half its height in the cold, and 0.61 eV at 300 K. The two states' parabolas cross 1.3 eV up, which is the classical barrier to capture without light. Any error in HSE06's gap passes into these energies.", "At a charge of +1 at least one starting structure didn't settle, or moved atoms too far out for this cell, and is left out. Where Co has a partly filled d or f shell, its levels are less sure, since its starting structures and spins come from semilocal functionals, and a hybrid too can misplace such a shell."], "on DD-RSH-CAM": ["The defect's levels aren't settled, since at a charge of +1 a run didn't finish or didn't settle. The study goes on without counting those runs of the defect, so none of the numbers below is settled.", "Our DFT code then relaxed the perfect cell and six of the defect's structures in DD-RSH-CAM, on the same lattice. The perfect cell's atoms moved by up to 0.01 Å, which gained 0.12 eV, and the defect's structures were given the same moves beforehand. The valence-band top and the gap of 5.19 eV are DD-RSH-CAM's by our DFT code for the crystal's own cell, whose atoms were relaxed likewise, but on a k-mesh and with its symmetry kept. That widened the gap by 0.04 eV. DD-RSH-CAM's share of exact exchange falls from 100% at short range to 25% at long range, which is the inverse of the crystal's electronic permittivity, and is half way between at 0.3 Å.", "At each structure's end our DFT code searched for a lower electronic state, with the net spin free. The atoms were held in that search, so it can miss a state that is lower only once they have moved. At a charge of +1 the state that counts is that search's, with six unpaired electrons, and lies 0.12 eV below the state with two unpaired electrons from which the search began, which is part of its gain on relaxing. At a charge of −1 the state that counts is that search's, with four unpaired electrons, and lies 1.12 eV below the state with no net spin from which the search began, which is part of its gain on relaxing.", "At a charge of +1 the defect was also relaxed from the structure and spin that it has in HSE06, which gave the state that counts, whose gain on relaxing is from there. At a charge of −1 the defect was also relaxed from the structure and spin that it has in HSE06, which gave no clearly lower state that it holds tightly.", "As the Fermi level rises through the gap, the defect's charge goes from +1 to −1, then −2. (+1/−1) lies 1.38 eV above the valence-band top and 3.81 eV below the conduction-band bottom. It takes more than one electron at once (negative U), and there the charge 0 lies 1.07 eV higher. (−1/−2) lies 3.91 eV above the valence-band top and 1.28 eV below the conduction-band bottom.", "Counting from the valence-band top, the study from r²SCAN's energies, in HSE06's gap of 3.8 eV, has (+1/0) at 0.31 eV; (0/−1) at 1.75 eV. That puts (+1/0) 3.45 eV and (0/−1) 2.01 eV below HSE06's conduction-band bottom.", "At a charge of −1, with four unpaired electrons and 85% of the atoms' spin on one Co, it has 6 O at 1.95 Å, where Ge had 6 O at 1.87 to 1.92 Å. At a charge of −2, with three unpaired electrons and 92% of the atoms' spin on one Co, it has 6 O at 2.02 Å, where Ge had 6 O at 1.87 to 1.92 Å. At a charge of +1, with six unpaired electrons and 57% of the atoms' spin on one Co, it has 6 O at 1.89 to 2.07 Å, where Ge had 6 O at 1.87 to 1.92 Å.", "The defect's own relaxation in DD-RSH-CAM gained 2.09 eV at +1, 0.01 eV at 0, 1.14 eV at −1 and 0.12 eV at −2.", "At a charge of −2 the defect can capture a hole from the valence-band top, which frees 3.91 eV. Its luminescence isn't settled, since its levels aren't, so these numbers are only for information. The atoms then move, by 0.9 amu^½ Å in mass-weighted distance, and give 0.94 eV to phonons, so the emission peaks at 2.97 eV. Of that relaxation, 0.38 eV is the correction for the cell's size, mostly for the ions' polarisation beyond it. The motion and its forces are only those within the cell. By the forces that set off that motion, the phonons' mean energy is 90 meV, and so the Huang–Rhys factor is 10. That makes the band 0.68 eV wide at half its height in the cold, and 0.70 eV at 300 K. The two states' parabolas cross 2.4 eV up, which is the classical barrier to capture without light. Any error in DD-RSH-CAM's gap passes into these energies.", "At a charge of +1 at least one starting structure didn't settle, or moved atoms too far out for this cell, and is left out. Where Co has a partly filled d or f shell, its levels are less sure, since its starting structures and spins come from semilocal functionals, and a hybrid too can misplace such a shell."]}, "run_times": ["HSE06 single point, with a search for lower states, in our DFT code, 2 runs (96 atoms): 261 to 416 s each on 8 vCPUs (AMD EPYC, Intel Xeon).", "HSE06 relaxation, with a search for lower states, in our DFT code, 7 runs (96 atoms): 281 to 5,758 s each on 8 vCPUs (AMD EPYC, Intel Xeon).", "HSE06 band edges of the host in our DFT code (6 atoms): 5 s on 16 vCPUs (AMD EPYC).", "HSE06 relaxation of the host's own cell in our DFT code (6 atoms): 18 s on 8 vCPUs (AMD EPYC).", "HSE06 band edges of the host in our DFT code (6 atoms): 11 s on 8 vCPUs (AMD EPYC).", "DD-RSH-CAM single point, with a search for lower states, in our DFT code, 2 runs (96 atoms): 775 to 1,908 s each on 8 vCPUs (Intel Xeon).", "DD-RSH-CAM relaxation, with a search for lower states, in our DFT code, 7 runs (96 atoms): 439 to 12,297 s each on 8 vCPUs (AMD EPYC, Intel Xeon).", "DD-RSH-CAM band edges of the host in our DFT code (6 atoms): 8 s on 16 vCPUs (AMD EPYC).", "DD-RSH-CAM relaxation of the host's own cell in our DFT code (6 atoms): 23 s on 8 vCPUs (AMD EPYC).", "DD-RSH-CAM band edges of the host in our DFT code (6 atoms): 26 s on 8 vCPUs (AMD EPYC)."]}